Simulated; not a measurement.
{"formula": "RbBa2P5O15", "space_group": "Pc", "property": "the gap and the moments in HISS, a hybrid with two range separations", "method": {"name": "a middle-range hybrid, starting from the crystal as relaxed in r²SCAN", "program": "dft", "run_in": "HISS", "in_general": "HISS has exact exchange only at middle range (Lucero et al., 2012). Spin–orbit coupling and zero-point motion are left out. Allowing for those, in our tests it usually beat HSE06 in main-group semiconductors above 1.5 eV (tetrahedral ones mostly within 0.3), copper and silver halides, and wide-gap ionic crystals, though there it stays too narrow. Narrower gaps were too wide, and transition-metal oxides' by up to 3 eV. The DFT code gives the levels and the moments, and our own scripts find the band edges among them.", "caveats": ["The authors of HISS fitted its three parameters partly to the band gaps of a small set of solids, and this crystal may have been among them."]}, "notes": ["The DFT code calculated the crystal as relaxed in r²SCAN, with no atom moved, in HISS, which has exact exchange only at middle range, on PBE: at most 36%, where two electrons are 0.8 Å apart, and none where they meet or are far apart."], "structure": {"cell": {"a": 8.716, "b": 7.334, "c": 13.935, "beta": 128.48}, "sites": [["Rb", "2a", 0, 0.1412, 0.0004], ["Ba", "2a", 0.1829, 0.3402, 0.3788], ["Ba", "2a", 0.5922, 0.3707, 0.2904], ["P", "2a", 0.0921, 0.3933, 0.6082], ["P", "2a", 0.3924, 0.158, 0.985], ["P", "2a", 0.4161, 0.152, 0.7836], ["P", "2a", 0.7601, 0.3456, 0.6195], ["P", "2a", 0.8058, 0.0494, 0.1866], ["O", "2a", 0.1987, 0.455, 0.1986], ["O", "2a", 0.2353, 0.2242, 0.646], ["O", "2a", 0.2953, 0.013, 0.4789], ["O", "2a", 0.3289, 0.2117, 0.8533], ["O", "2a", 0.361, 0.3239, 0.0338], ["O", "2a", 0.4242, 0.049, 0.2773], ["O", "2a", 0.5777, 0.3591, 0.4899], ["O", "2a", 0.5896, 0.2674, 0.8291], ["O", "2a", 0.621, 0.1231, 0.0555], ["O", "2a", 0.7587, 0.1634, 0.6816], ["O", "2a", 0.8112, 0.1244, 0.2882], ["O", "2a", 0.8167, 0.4961, 0.7075], ["O", "2a", 0.9364, 0.2987, 0.616], ["O", "2a", 0.979, 0.0825, 0.1922], ["O", "2a", 0.9947, 0.435, 0.4769]], "relaxed_in": "r²SCAN", "starting_structure": "a measured one from the Crystallography Open Database"}, "values": {"band_gap_by_HISS_in_eV": 8.14, "excess_of_the_least_direct_gap_over_the_band_gap_by_HISS_in_eV": 0.04}, "notes_on_the_results": {"notes": ["Band gap (HISS): 8.14 eV, indirect, from the zone-boundary point k = (0.5, 0.5, 0) to Γ. The least direct gap is 8.18 eV, at Γ. r²SCAN's own gap is 6.00 eV, and its least direct gap is 6.03 eV. Here k is in the reciprocal axes of the conventional cell."]}, "run_times": {"this_calculation": ["HISS single point with band energies (46 atoms, 8 k-points, bands at 5 k-points): 17 min on 16 vCPUs (Intel Xeon)."]}}